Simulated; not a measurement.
{"material": "amorphous Zr₃₉Cu₃₃Ti₂₈", "family": "amorphous metals", "design": {"base": "Zr", "second": "Cu", "second_percent": 33, "third": "Ti", "third_percent": 28, "fourth": null, "fourth_percent": 0}, "nominal_atomic_percent": {"Cu": 33.0, "Ti": 28.0, "Zr": 39.0}, "method": "One cell of this glass, which learned potentials quenched from the melt and DFT then relaxed. One cell's values scatter about the glass's. So fast a quench leaves more disorder than a real glass has, and the composition may really crystallise or unmix. VASP then calculated the cells in r²SCAN at one k-point, without spin. A cell counts as relaxed if no force is over 0.15 eV/Å. For the moduli, our DFT code relaxed the atoms of this cell further, to a tolerance of 0.01 eV/Å, in r²SCAN at one k-point, at VASP's volume and with spin treated as in VASP. No atom moved by more than 0.06 Å. Our DFT code then relaxed the atoms again under each of six strains, at ±1%. A cell gives no moduli if an atom then moves by over 0.15 Å. One k-point is coarse for a metal, so a finer mesh could move the moduli either way. The moduli are Voigt's averages, an upper bound. Neighbours are counted within the mean of their solid-angle shells, and their means are over the atoms. The mean bond length averages each kind of bond's median. The formation energy is from the elements' crystals and molecules, whose runs had their own cutoff and k-meshes, with no correction.", "check_against_measurements": {"summary": "Against measurements on amorphous metals, this method's mean error, and its root-mean-square error in a change, were: density 3% high and 9% (31 cases); Young's modulus 9% low and 17% (58 cases, and 2 with no value). Over amorphous materials of all sorts, they were 1% high and 2% for 50 bond lengths, and 1% high and 13% for 53 coordination numbers. No formation energy or thermal conductivity was compared. Magnetisations were compared almost only for alloys rich in Fe, Co and Ni. The spins start parallel, so a dilute alloy can keep a moment here and really be no ferromagnet, as Co₄₅Y₅₅ did, with 0.12 T. Moduli for which DFT relaxed the atoms under strain, as here, weren't compared with measurements. In those that were, a learned potential proposed how the atoms shift, which relaxes them less fully, and so gives stiffer values. So this record's method is probably further below measured moduli, on average, than that comparison shows.", "properties": {"density": {"bar": "missed, with an error in a change of 9%, against a bar of 5.5% and 80% for predicting no change", "least_change_taken_as_resolved": "10%"}, "Young's modulus": {"bar": "unchecked", "least_change_taken_as_resolved": "22%"}}}, "atoms_in_the_cell": {"Cu": 32, "Ti": 27, "Zr": 38}, "density_g_per_cm3": 6.567, "youngs_modulus_gpa": 65.169, "mean_coordination": 12.392, "mean_bond_length_angstrom": 2.932, "formation_energy_ev_per_atom": 0.012, "bulk_modulus_gpa": 111.655, "shear_modulus_gpa": 23.229, "failures": [], "structure_from_the_learned_potential": {"cubic_cell_side_angstrom": 11.991, "positions_angstrom": {"Cu": [[2.328, 0.037, 0.681], [8.671, 8.969, 2.07], [9.297, 6.632, 3.028], [11.455, 7.768, 1.796], [1.15, 8.65, 9.455], [2.266, 4.768, 2.604], [7.705, 5.734, 7.406], [1.262, 6.352, 0.879], [1.955, 6.436, 10.484], [10.17, 10.126, 6.683], [10.104, 11.512, 2.738], [4.536, 6.423, 11.749], [11.064, 1.558, 3.855], [11.735, 0.396, 0.473], [5.36, 7.51, 4.088], [9.168, 7.059, 9.121], [0.423, 10.31, 7.657], [0.141, 5.124, 6.488], [0.159, 4.351, 11.477], [3.452, 10.139, 2.65], [0.782, 9.188, 5.501], [0.348, 3.874, 4.236], [2.996, 0.645, 3.067], [3.486, 3.109, 4.069], [4.27, 1.593, 11.432], [10.789, 0.163, 8.198], [9.275, 7.053, 0.532], [4.487, 11.775, 7.741], [1.344, 8.8, 3.003], [9.348, 0.793, 6.227], [7.727, 8.224, 4.22], [8.206, 2.24, 11.17]], "Ti": [[6.051, 9.48, 2.672], [4.249, 5.169, 9.174], [8.794, 1.97, 8.651], [1.452, 1.557, 4.817], [10.029, 4.77, 8.292], [11.673, 11.673, 5.551], [3.955, 1.451, 5.922], [2.565, 11.132, 5.219], [10.298, 9.516, 9.275], [6.824, 7.022, 1.429], [3.059, 8.312, 4.923], [8.395, 1.464, 3.83], [2.31, 3.617, 6.502], [6.885, 3.857, 8.874], [4.858, 11.629, 0.98], [6.246, 3.047, 4.088], [5.185, 4.856, 2.287], [9.708, 3.8, 3.89], [8.294, 3.456, 6.185], [8.323, 11.198, 8.104], [3.586, 5.597, 4.658], [9.872, 5.946, 5.578], [3.774, 7.911, 9.755], [3.912, 2.434, 1.688], [7.925, 4.471, 1.809], [1.849, 1.798, 10.9], [9.397, 11.853, 10.647]], "Zr": [[8.235, 10.832, 4.642], [7.169, 5.7, 4.519], [3.594, 7.328, 2.123], [10.489, 8.847, 4.158], [1.216, 4.131, 8.973], [6.441, 0.416, 10.222], [2.989, 9.556, 7.553], [5.144, 7.216, 7.042], [1.822, 9.061, 0.237], [11.349, 6.976, 10.711], [3.467, 11.145, 10.188], [6.663, 6.699, 10.034], [1.625, 0.934, 7.739], [5.977, 9.612, 8.769], [9.073, 4.709, 11.032], [5.566, 0.22, 3.678], [7.837, 11.412, 1.269], [0.73, 11.307, 2.78], [5.535, 9.979, 5.689], [5.243, 4.156, 6.516], [6.604, 1.146, 6.7], [10.655, 9.825, 0.355], [9.916, 2.147, 1.241], [4.129, 2.368, 8.831], [11.153, 2.332, 10.08], [8.086, 9.196, 11.072], [2.279, 6.56, 7.347], [2.84, 4.382, 11.902], [8.225, 8.307, 6.888], [0.953, 2.561, 1.837], [0.69, 6.5, 4.199], [0.464, 11.212, 10.224], [11.235, 2.645, 6.609], [5.202, 9.147, 11.887], [11.393, 7.658, 7.274], [6.695, 1.954, 1.394], [5.819, 3.933, 11.459], [10.976, 5.138, 1.688]]}}, "structure_relaxed_by_dft": {"cubic_cell_side_angstrom": 11.976, "positions_angstrom": {"Cu": [[2.265, 0.149, 0.575], [8.648, 8.889, 2.023], [9.352, 6.626, 3.114], [11.422, 7.776, 1.775], [1.102, 8.673, 9.491], [2.302, 4.758, 2.555], [7.589, 5.835, 7.257], [1.251, 6.357, 0.948], [1.925, 6.468, 10.539], [10.156, 10.129, 6.602], [10.137, 11.685, 2.766], [4.61, 6.42, 11.779], [11.081, 1.716, 3.865], [11.687, 0.431, 0.408], [5.352, 7.481, 4.105], [9.16, 7.008, 8.937], [0.394, 10.33, 7.586], [0.011, 5.09, 6.466], [0.177, 4.251, 11.539], [3.452, 10.057, 2.653], [0.738, 9.131, 5.458], [0.694, 3.79, 4.293], [2.952, 0.568, 3.033], [3.351, 3.071, 4.073], [4.28, 1.626, 11.394], [10.749, 0.168, 8.165], [9.293, 6.948, 0.625], [4.546, 11.69, 7.751], [1.346, 8.738, 3.0], [9.296, 0.878, 6.185], [7.738, 8.231, 4.203], [8.182, 2.198, 11.193]], "Ti": [[6.078, 9.454, 2.646], [4.202, 5.17, 9.181], [8.692, 1.991, 8.652], [1.447, 1.399, 4.858], [9.86, 4.644, 8.252], [11.58, 11.67, 5.441], [3.97, 1.291, 5.876], [2.526, 10.969, 5.157], [10.29, 9.512, 9.224], [6.841, 6.869, 1.465], [3.011, 8.187, 4.987], [8.443, 1.872, 3.826], [2.309, 3.531, 6.535], [6.892, 4.02, 8.798], [4.791, 11.582, 0.97], [5.992, 2.913, 4.156], [5.179, 4.79, 2.312], [10.1, 4.085, 4.243], [8.267, 3.501, 6.232], [8.333, 11.23, 7.999], [3.548, 5.573, 4.642], [9.806, 6.24, 5.671], [3.813, 7.882, 9.818], [3.905, 2.374, 1.711], [7.998, 4.283, 2.052], [1.912, 1.957, 10.682], [9.311, 11.815, 10.61]], "Zr": [[8.197, 10.994, 4.509], [7.123, 5.639, 4.502], [3.628, 7.316, 2.109], [10.492, 8.992, 4.066], [1.095, 4.29, 9.001], [6.409, 0.373, 10.247], [2.933, 9.528, 7.558], [5.108, 7.156, 7.123], [1.84, 9.042, 0.239], [11.252, 6.935, 10.648], [3.509, 11.142, 10.176], [6.698, 6.676, 10.015], [1.694, 0.847, 7.737], [6.096, 9.585, 8.782], [9.045, 4.687, 11.101], [5.475, 0.112, 3.654], [7.881, 11.348, 1.237], [0.726, 11.221, 2.653], [5.508, 9.965, 5.669], [5.114, 4.172, 6.499], [6.581, 1.132, 6.602], [10.674, 9.823, 0.28], [9.915, 2.139, 1.263], [4.242, 2.407, 8.767], [11.096, 2.333, 10.017], [8.175, 9.056, 11.103], [2.231, 6.506, 7.347], [2.894, 4.403, 11.894], [8.18, 8.421, 6.846], [0.982, 2.547, 1.787], [0.633, 6.442, 4.156], [0.53, 11.264, 10.176], [11.258, 2.572, 6.706], [5.253, 9.208, 11.817], [11.397, 7.706, 7.29], [6.654, 1.889, 1.486], [5.879, 3.902, 11.467], [10.951, 5.07, 1.72]]}}, "run_times": ["tight r²SCAN relaxation in our DFT code, 6 runs (97 to 103 atoms): 54 to 221 s each on 16 vCPUs (AMD EPYC).", "r²SCAN relaxations in our DFT code at a strain of each sign, 21 runs (97 to 103 atoms): 84 to 231 s each on 16 vCPUs (AMD EPYC, Intel Xeon)."]}